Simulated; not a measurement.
{"step": "IrCl(CO)3* + SiCl3* → Ir(CO)3* + SiCl4*", "face": "IrSi(011)", "about": "Part of a network of reactions for the thermal atomic layer deposition of IrSi on itself. The slab was cut from the crystal at rev-vdW-DF2's lattice (a = 5.556, b = 3.295, c = 6.265 Å), and is 7.4 Å thick, with its lowest 50% of atoms held and Si outermost. In rev-vdW-DF2 it had the lowest surface energy, by only 1 to 3%, of 38 endings of 9 low-index faces that aren't polar, each in its smallest cell, at chemical potentials midway between those of the film's equilibria with its two neighbouring solids. In rev-vdW-DF2's tests of this slab with Cl, CO and an adatom, a finer k-mesh than the energies' moved an energy of adsorption by up to 0.03 eV (1.6%), and more held layers by 0.07 eV (4.1%), where the percentages are of those energies' mean size.", "method": "Plane-wave PAW DFT in our DFT code. rev-vdW-DF2 made the structures and vibrations, from starts that learned potentials proposed, and r²SCAN+rVV10, optB88-vdW and RPBE are single points on those structures. optB88-vdW is close kin to rev-vdW-DF2, so their agreement shows little, and RPBE has no dispersion, so it binds large fragments too weakly. A star marks what is adsorbed. Each fragment is alone in its cell on a clean face, where a film that grows is crowded and rough. Energies are electronic, with no zero-point energy unless they say so. The slab is Ir48Si48, with its lowest 48 atoms held, in a cell of 1.57 nm² by 25 Å, with a dipole correction. Its k-mesh is 2×2 shifted for structures and 2×2 shifted for energies, which are extrapolated from a Gaussian smearing of 0.2 eV. Each energy had a search for lower electronic states. rev-vdW-DF2's also tested for a magnet, and the other methods have spin only where it found one. Wavenumbers are with the slab held still, so by the reduced mass the stretch of a bond to one of its atoms is too low, by up to about half where that atom is much the lighter. Reactants and products are each at their lowest found, and apart, from runs that aren't among those timed here. For a metal complex that any cycle doses, a whole silane, H2, O2, O3 and N2O, that is only among the forms in which it lands from the gas. Atoms count as bonded within 1.22 times the sum of their covalent radii plus 0.1 Å, and hollows of different stacking aren't told apart.", "search": "The learned potential PET-MAD began 36 scans and 80 guesses with the bonds half made, and refined the lowest, which it also tried at 24 other places. Another learned potential climbed from 32 copies of the lowest tops. DFT tried 2 of the lowest paths, and a lower one may exist. Moves between sites and conformers are taken to be faster than the step. One calculator jumped between all these structures, which is the likely cause of any warning on its trajectory's energy.", "known_errors": ["Against 15 barriers of small molecules on Ru, Rh, Ir and NiAl, derived from measurements (three are those of functionals that match molecular beams, one of them RPBE), the mean absolute error was 0.41 eV (46% of the mean size) in rev-vdW-DF2, 0.50 (55%) in r²SCAN+rVV10, 0.35 (39%) in optB88-vdW and 0.16 (18%) in RPBE. On average rev-vdW-DF2 put the 7 from the gas 0.56 eV (77%) too low, the 5 splittings on the surface 0.29 eV (31%) too low and the 3 recombinations 0.28 eV (22%) too high. In rev-vdW-DF2, 29 differences between them of over 0.2 eV (0.87 on average) were 58% off, and 86% had the right sign. So rev-vdW-DF2 missed our pass mark (0.2 eV and 25%, with differences under 50% off and 85% right in sign). RPBE met it. Trends between faces are barely tested. No measured case had a halogen, a precursor or a large ligand, or was on Mo or a silicide.", "In all 26 whole reactions that were checked against tabulated enthalpies (of metal halides, carbonyls and RuO₄), all four methods put the way from the gaseous precursor to the film too far uphill, by a mean 1.6 to 1.9 eV a molecule (47% to 57% of the mean size). Their spread doesn't show this error, and how it's shared among the steps is unknown.", "A random 162 steps were searched again on PET-MAD alone, about three times as hard and from another seed. In rev-vdW-DF2 its top was over 0.1 eV lower (about 14% of a typical barrier) in 24, and that much higher in 11. Only 10 of the lower ones were converged saddles that lead to the products, and those were at most 0.5 eV lower.", "As a test of the program alone, VASP made r²SCAN+rVV10 single points on the same structures for 1099 steps of smaller fragments without spin. Its barriers differed from our DFT code's by a mean 0.004 eV (0.6% of their mean size), and by at most 0.03."], "outcome": "On the lowest proposed path DFT couldn't converge this step's saddle, so the barrier is only an estimate, which may be too high or too low. The top is no stationary point: DFT relaxed it with its reacting coordinates held where PET-MAD's path was highest, and with springs on any other bond within the adsorbate that was about to part. ", "reaction_energy_eV": {"rev-vdW-DF2": 0.81, "r²SCAN+rVV10": 0.87, "optB88-vdW": 0.87, "RPBE": 0.54, "range": "0.33 eV, 43% of their mean size (0.06 eV without RPBE)", "signs": "agree"}, "in_rev-vdW-DF2": {"apart": {"IrCl(CO)3*": "Ir to 2 Ir and 1 Si; C to 1 Ir; Cl to 1 Si", "SiCl3*": "Si to 1 Ir; Cl to 1 Si", "Ir(CO)3*": "Ir to 4 Ir and 2 Si; C to 1 Ir (×2); O to 1 Si", "SiCl4*": "no bond to the slab"}, "at_the_top": {"bonds_to_the_slab_Å": {"Ir1–Si(s)": [2.39, 2.54], "Ir1–Ir(s)": [2.73, 2.79], "C6–Ir(s)": [1.91], "Cl8–Si(s)": [2.53], "Si10–Si(s)": [2.35], "Cl11–Ir(s)": [2.51]}, "own_bonds_Å": {"Ir1–C2": 1.9, "C2–O3": 1.15, "Ir1–C4": 1.88, "C4–O5": 1.15, "Ir1–C6": 2.36, "C6–O7": 1.18, "Cl8–Si10": 2.29, "Cl9–Si10": 2.07, "Si10–Cl11": 2.58, "Si10–Cl12": 2.06}, "bader_charge_e": -1.27, "bader_charges_e": {"Ir1": 0.01, "C2": 0.97, "O3": -1.07, "C4": 0.98, "O5": -1.09, "C6": 0.82, "O7": -1.09, "Cl8": -0.65, "Cl9": -0.72, "Si10": 1.8, "Cl11": -0.51, "Cl12": -0.71}, "work_function_eV": {"clean": 4.95, "with_it": 5.46}, "d_band_centre_of_the_bonded_atoms_when_clean_eV": -2.12, "largest_move_of_a_slab_atom_Å": 0.76, "wavenumbers_cm-1": "74i 25 32 39 43 51 58 62 64 86 91 102 116 131 139 153 157 171 183 220 259 264 275 376 413 435 460 469 484 495 513 518 550 1836 2002 2035"}}, "notes": ["SiCl4* is taken as it lands from the gas, with no full bond from its Si to the slab. A form with one may be much lower, and may be the one in which it lands on another face."], "notes_on_the_results": {"doubts": ["The top moves an atom of the slab by 0.76 Å, so it doesn't simply lie on the face as that was cut."]}, "run_times": ["a search for a fragment's poses with the learned potential PET-MAD (104 atoms): 1,069 s on 16 vCPUs (AMD EPYC).", "a search for a step's saddles with the learned potential PET-MAD (108 atoms): 6,251 s on 16 vCPUs (Intel Xeon).", "rev-vdW-DF2 search for a saddle and its ends in our DFT code, with the learned potential PET-MAD choosing the steps, 2 runs (108 atoms): 1,615 to 2,981 s each on 16 vCPUs (Intel Xeon).", "rev-vdW-DF2 relaxation of a slab in our DFT code (96 atoms): 55 s on 16 vCPUs (AMD EPYC).", "rev-vdW-DF2 single point on a slab in our DFT code, with a search for lower electronic states, 3 runs (96 to 108 atoms): 29 to 420 s each on 16 vCPUs (AMD EPYC).", "r²SCAN+rVV10 single point on a slab in our DFT code, with a search for lower electronic states, 2 runs (96 to 108 atoms): 116 to 192 s each on 16 vCPUs (AMD EPYC).", "optB88-vdW single point on a slab in our DFT code, with a search for lower electronic states, 2 runs (96 to 108 atoms): 31 to 52 s each on 16 vCPUs (AMD EPYC).", "RPBE single point on a slab in our DFT code, with a search for lower electronic states, 2 runs (96 to 108 atoms): 21 to 69 s each on 16 vCPUs (AMD EPYC, Intel Xeon).", "searches for saddles and their ends with a learned potential, and not DFT (108 atoms): 13 s on one shared H100.", "rev-vdW-DF2 force constants of an adsorbate by finite differences in our DFT code, 2 runs (108 atoms): 775 to 1,375 s each on 16 vCPUs (AMD EPYC, Intel Xeon)."]}